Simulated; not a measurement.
{"formula": "La4PNS2", "space_group": "P2/m", "property": "plasma frequency and Fermi velocity", "method": {"name": "r²SCAN", "program": "The DFT code and BoltzTraP2 26.3.1", "known_error": "In our tests on 28 metals, its plasma frequencies missed the measured ones by 13% in the median and were mostly too high, most of all in the magnets Fe and FeSn, at 1.7 and 2.6 times the measured."}, "notes": ["BoltzTraP2 interpolated the bands from 793 irreducible k-points. The sums over the Fermi surface are at 300 K, without spin–orbit coupling. The plasma frequency is Drude's, unscreened. All electrons are taken to have one mean free path λ, which isn't calculated. Correlations that make electrons heavier are left out."], "structure": {"cell": {"a": 7.069, "b": 4.069, "c": 7.181, "beta": 109.1}, "sites": [["La", "2m", 0.2762, 0, 0.7793], ["La", "2n", 0.2621, 0.5, 0.2325], ["P", "1a", 0, 0, 0], ["N", "1e", 0.5, 0.5, 0], ["S", "1f", 0, 0.5, 0.5], ["S", "1g", 0.5, 0, 0.5]], "relaxed_in": "r²SCAN", "starting_structure": "a calculated one from the Alexandria database"}, "values": {"plasma_frequency_eV": 3.41, "rms_fermi_velocity_1e5_m_per_s": 5.62, "resistivity_times_mean_free_path_1e-16_ohm_m2": 25.1, "lowest_plasma_frequency_eV": 3.28, "highest_plasma_frequency_eV": 3.64, "resistivity_times_mean_free_path_along_best_axis_1e-16_ohm_m2": 21.9, "resistivity_times_mean_free_path_along_worst_axis_1e-16_ohm_m2": 27.6}, "ground_state": {"method": "r²SCAN", "program": "dft", "energy_above_hull_meV_per_atom": 66, "magnetic_order": "none"}, "notes_on_the_results": {"notes": ["The plasma frequency is 3.64 eV normal to the bc plane, 3.28 along b and 3.28 along c, with a root mean square of 3.41. On their own k-mesh, these sums have 0.34 states per eV and atom at the Fermi level.", "The resistivity times λ is 21.9 × 10⁻¹⁶ Ω m² at 9° from the normal to the bc plane, 26.5 at 9° from c and 27.6 along b, with a harmonic mean of 25.1."]}, "run_times": {"this_property": ["r²SCAN single point with band energies, 5 runs (8 atoms, 240 k-points): from 9 s (bands at 113 k-points) to 22 s (bands at 320 k-points) on 16 vCPUs (AMD EPYC), summing to 79 s.", "BoltzTraP2, band interpolation and Boltzmann transport, 3 runs (8 atoms): from 3 s (3 bands, 113 irreducible k-points) to 4 s (4 bands, 793 irreducible k-points) on 4 vCPUs (AMD EPYC), summing to 10 s.", "Together these used 22 vCPU-minutes."]}}